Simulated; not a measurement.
{"formula": "Cs2B12H12", "space_group": "Fm-3", "property": "spin–orbit splittings at the band edges", "method": {"name": "r²SCAN with spin–orbit coupling", "program": "dft", "known_error": "In our tests on 11 semiconductors with no atom heavier than tellurium, r²SCAN's split-off energies were typically 5% under the measured ones (in Carrier and Wei, arXiv:cond-mat/0403409), while its gaps are usually too narrow, and its spin splittings have had only one test against measurement (Sakano et al., arXiv:1205.3005)."}, "notes": ["The bands, and so the gap, were made self-consistent with spin–orbit coupling, with no atom moved.", "The crystal has an inversion, which with time reversal keeps every level twofold, so no band's spins are split.", "Coordinates of k are in the reciprocal axes of the conventional cell.", "The remaining notes are on the crystal's structure and ground state.", "The gap in r²SCAN is typically 20 to 30% too narrow, by our tests."], "structure": {"cell": {"a": 11.272}, "sites": [["Cs", "8c", 0.25, 0.25, 0.25], ["B", "48h", 0, 0.0787, 0.1275], ["H", "48h", 0, 0.1338, 0.2184]], "relaxed_in": "r²SCAN", "starting_structure": "a measured one from the Crystallography Open Database"}, "values": {"r²SCAN_gap_without_the_coupling_eV": 5.92, "r²SCAN_gap_with_the_coupling_eV": 5.92, "valence_top_at": "near k = (0.33, 0.17, 0.17)", "conduction_bottom_at": "Γ", "valence_spin_splitting_meV": 0, "valence_spin_splitting_coefficient_α_eV_Å": 0, "conduction_spin_splitting_meV": 0, "conduction_spin_splitting_coefficient_α_eV_Å": 0}, "ground_state": {"method": "r²SCAN", "program": "dft", "energy_above_hull_meV_per_atom": 0, "magnetic_order": "none"}, "notes_on_the_results": {"notes": ["Without the coupling, neither edge is a threefold level that lies clear of the other bands, so no split-off energy is given."]}, "run_times": {"this_property": ["r²SCAN+SOC single point with band energies (26 atoms, 3×3×3 k-mesh, with a search for the band edges over many further k-points): 8 s on 16 vCPUs (AMD EPYC)."]}}